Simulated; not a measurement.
{"formula": "Ca2NiO3Br", "space_group": "P4/nmm", "property": "a calculation that gave no result", "of": {"calculation": "magnetocrystalline anisotropy", "settings": {"functional": "r2SCAN", "self-consistent": false}}, "method": {"name": "magnetocrystalline anisotropy, for the crystal as relaxed in r²SCAN+U+rVV10 (U = 2.4 eV on Ni)", "program": "dft"}, "notes": ["The remaining notes are on the crystal's structure and ground state.", "r²SCAN+U+rVV10 can choose the wrong magnetic order, or give one to a crystal that really has none."], "caution": "The crystal's structure or ground state is in some doubt; see the notes after the results.", "structure": {"origin_choice": 2, "cell": {"a": 3.731, "c": 14.834}, "sites": [["Ca", "2c", 0.25, 0.25, 0.0857], ["Ca", "2c", 0.25, 0.25, 0.3099], ["Ni", "2c", 0.25, 0.25, 0.8072], ["O", "2c", 0.25, 0.25, 0.9354], ["O", "4f", 0.75, 0.25, 0.2106], ["Br", "2c", 0.25, 0.25, 0.5953]], "relaxed_in": "r²SCAN+U+rVV10 (U = 2.4 eV on Ni)", "starting_structure": "a calculated one, made by putting other elements into a structure from the Materials Project or the Crystallography Open Database and relaxing it with the learned potential PET-OMat"}, "ground_state": {"method": "r²SCAN+U+rVV10", "program": "dft", "energy_above_hull_meV_per_atom": 41, "magnetic_order": "ferromagnetic", "kind_of_order_is_decided_in_this_method": false}, "notes_on_the_results": {"notes": ["The anisotropy is not settled, since the spins' response to spin–orbit coupling could not be solved.", "The remaining notes are on the crystal's structure and ground state.", "The magnetic order is undecided, since the lowest states are too close to rank with confidence.", "The Ni ions lie on a symmetry axis and, by a rough count from the net moment, may have their d level partly filled, and no run started from a Jahn–Teller distortion that alternates from ion to ion. So r²SCAN+U+rVV10 could have missed a gap that needs such a distortion, or an order of the orbitals or charges.", "The crystal comes out as a metal with its U, which suits insulators: a U favours moments, and an order of charges or orbitals that would open a gap can be missed."]}, "run_times": {"this_calculation": ["r²SCAN single point with force-theorem magnetic anisotropy, stopped by an error (14 atoms, 200 k-points, spin-polarised): 39 s on 16 vCPUs (Intel Xeon)."]}}